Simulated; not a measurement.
{"property": "capture of carriers at a defect's level", "host": "4H-SiC", "formula": "SiC", "space_group": "P6_3mc", "defect": "Si on a site of C next to an interstitial O", "symbol": "Si_C–O_i", "level": "(+2/+1)", "lies_on": "the hexagonal site of C", "method": "Every value is calculated by DFT, and not measured, in our plane-wave PAW DFT code. Each is under its method's name: the screened hybrid HSE06; DD-r²SCAN, which is r²SCAN with a share of 1/ε∞ = 0.151 of unscreened exact exchange; the middle-range hybrid HISS; or plain r²SCAN, whose gap is too narrow. The cell has 160 sites, on r²SCAN's lattice, with a shifted 2×2×2 k-mesh and smooth cutoffs centred on 510 eV (HSE06 and HISS) and 540 eV (DD-r²SCAN and r²SCAN). Each charge's start came from a search of many sites, shapes and spins in r²SCAN and HSE06, on an earlier build. HSE06 relaxed those starts. To find two states that a downhill path joins, one charge's structure is then given the other charge and relaxed. Each method relaxed both states at those spins, and followed each along the line through the minima, with closed shells kept unpolarised. Lower electronic states were searched for at both minima's structures, and not at the other points. The points take a looser SCF tolerance than the default, which moved a test's energy by under 0.2 meV. Where the carrier leaves its orbital on the defect, the difference of the two curves is extended as a straight line. Levels have Kumagai and Oba's correction (Phys. Rev. B 89, 195205), and count from that method's own band edges. The ions beyond the cell are added, as a second vibration that a point charge displaces, to the relaxation energies, Huang–Rhys factors, light, barriers and cross-sections. Cross-sections follow Alkauskas, Yan and Van de Walle (Phys. Rev. B 90, 075202), on each method's anharmonic curves. All take HSE06's electron–phonon coupling with the bands within 26 meV of the edge, uncorrected for the cell's charge, and a point charge's Sommerfeld factor at HSE06's harmonic mean mass. That analysis is by our own code. There is no spin–orbit coupling, dispersion term, vibrational entropy or narrowing of the gap by vibrations.", "lab_check": {"result": "This kind missed most of the marks that were set before it was compared with measurements. Only its levels passed. The figures are HSE06's, mostly for Si, Ge and GaN, and no gate oxide or silicon nitride was checked.", "levels": "Passed in HSE06 and DD-r²SCAN, and missed in the other two. 55 of 57 were found, and missed by 0.13 eV on average (10% of the gap), and by up to 0.67. DD-r²SCAN's missed by 0.13, HISS's by 0.18 and r²SCAN's by 0.28. Differences within a host missed by 0.14 eV, which is 90% of their mean size, though those over 0.2 eV had the right sign in 93% of pairs. The only three in oxides (Ga₂O₃ and ZnO) were all about 0.4 eV too shallow (34 to 71% of their depth). HSE06's gaps of GaN and AlN are 8% too narrow, and the other hybrids' 5 to 16% too wide. Oxides' gaps may be further off.", "relaxation_energies": "Missed. 20 were too large by 0.17 eV on average (53% of the measured mean), as an offset and not a factor, and the other hybrids' were larger still. In GaN about 0.07 eV of that comes from how the measured ones are defined. Changes within a host were good to 28%, and those over 0.1 eV had the right sign in 96% of pairs. Ten phonon energies were 37% too low, largely as they leave out the ions beyond the cell.", "light": "Missed. All 16 energies were too low, by 0.45 eV on average (17%; DD-r²SCAN's missed by 12% and HISS's by 11%) and by up to 1.3 in ZnO, though changes over 0.2 eV within a host all had the right sign. Ten widths in GaN were within 11% on average, but their order was unreliable.", "cross_sections": "Missed badly. 30 of 44 got a value. The 16 that release under three times their relaxation energy were off by a median factor of 10, and by up to 10⁵. The other 14 were off by a median factor of about 6,000, and by up to 10¹⁰ or more, nearly all too low, as were all 7 at attractive centres.", "barriers": "Missed. The cross-sections' own had a value for only 11, which missed by 0.02 eV on average, or as much as their size. Of the 16 classical barriers on the curves, 8 were under 0.1 eV, and the rest were 0.12 to 2.3 eV. So a high barrier or a small cross-section here doesn't show that the real capture is slow."}, "known_error": "A random sample, of 69 levels of 25 defects, was repeated in HSE06 in a cell about twice as large, at one k-point. In gaps over 2 eV the levels moved by 0.3% of the gap on average, the relaxation energies by 1.5% of their mean and the barriers by 5% of theirs. In narrower gaps those were 1.3%, 7% and 27%, the last mostly in a few cases. Cross-sections typically moved under twofold, but at worst by over 10⁵ (in Ge). By the later, fuller set of those repeats, about one in nine distances between the minima, and one in seven Huang–Rhys factors, moved by 10% or more. Searching 26 crossings in all coordinates changed their barriers by about 20% of their mean, and lowered 5 by over 0.1 eV. In a small cell, VASP's HSE06 repeated 172 sums of the two relaxation energies to 0.3% of their mean in the wider gaps, and to 0.5% in the narrower. In one more it ended in another electronic state, and was 55% higher. A barrier that rests on an extended curve is rough. Searching 61 defects again, with three times the random moves, found a lower state at 7 of their 183 stable charges (4%).", "definitions": "Q is the mass-weighted distance along the straight line from the higher charge's minimum (x = 0) to the lower's (x = 1). A charge's relaxation energy is its energy at the other's structure above its own minimum. Its phonon energy is from the cell's curvature along Q about that minimum, and its Huang–Rhys factor counts the phonons in its relaxation. A barrier on the curves is the least classical energy at which the two states meet, with the carrier at its band's edge. Tunnelling or a crossing off the line can make a real activation energy far lower, and a repulsive centre's field adds to it. Marcus's is (released − λ)²/4λ, for the mean relaxation energy λ, where the two are within twofold. A capture is inverted if it releases more than the final charge's relaxation energy. Light's energies are vertical ones, between the level and that band's edge. They're given where they lie in the gap and both charges keep the carrier on the defect, and don't show that it glows. A width is at half height, for a Gaussian. It takes one vibration along the line for all those in the cell, and so is narrower than they would give wherever soft and stiff ones both take part. A cross-section is for direct capture by many phonons alone, into one final structure, and is the coefficient over √(3kT/m), with the density-of-states mass. It leaves out capture through excited or hydrogen-like states, other vibrations, Auger capture and light, so a real one can be far larger. The carrier is taken to be in its band, though many oxides trap holes by themselves. A host's atom between the sites, with an empty site beside it, has sometimes just swung aside by about 1 Å, with its bonds whole. A small v is a vacancy.", "notes_with_values_in_HSE06_unless_they_name_another_method": ["Some of these results are doubtful; see the notes after them."], "band_gap_eV": {"HSE06": 3.14, "DD-r²SCAN": 3.5, "HISS": 3.68, "r²SCAN": 2.61}, "level_above_valence_band_eV": {"HSE06": 1.73, "DD-r²SCAN": 1.76, "HISS": 2.0, "r²SCAN": 1.23}, "distance_between_the_minima_u½Å": {"HSE06": 4.18, "DD-r²SCAN": 4.15, "HISS": 4.07, "r²SCAN": 4.22}, "longest_move_of_an_atom_Å": {"HSE06": 0.55, "DD-r²SCAN": 0.55, "HISS": 0.52, "r²SCAN": 0.56}, "part_of_each_relaxation_energy_from_ions_beyond_the_cell_eV": 0.09, "states": [{"charge": 2, "net_spin_μB": 0, "structure_in_HSE06": "One O lies 0.93 Å from a 4-fold site of C, with 3 Si at 1.71 to 1.73 Å. One Si lies between the sites, with 1 O at 1.71 Å, 2 C at 2.03 to 2.40 Å and 3 Si at 2.11 to 2.34 Å. Those two atoms are 1.71 Å apart.", "relaxation_energy_eV": {"HSE06": 1.3, "DD-r²SCAN": 1.3, "HISS": 1.49, "r²SCAN": 1.18}, "phonon_energy_meV": {"HSE06": 40, "DD-r²SCAN": 41, "HISS": 43, "r²SCAN": 39}, "Huang_Rhys_factor": {"HSE06": 31.0, "DD-r²SCAN": 31.0, "HISS": 33.0, "r²SCAN": 29.0}}, {"charge": 1, "net_spin_μB": 1, "structure_in_HSE06": "One O lies between the sites, with 3 Si at 1.63 to 1.88 Å. One Si lies 0.54 Å from a 4-fold site of C, with 1 O at 1.63 Å and 3 Si at 2.10 to 2.32 Å. Those two atoms are 1.63 Å apart.", "relaxation_energy_eV": {"HSE06": 0.81, "DD-r²SCAN": 0.93, "HISS": 0.96, "r²SCAN": 0.85}, "phonon_energy_meV": {"HSE06": 31, "DD-r²SCAN": 33, "HISS": 35, "r²SCAN": 31}, "Huang_Rhys_factor": {"HSE06": 24.0, "DD-r²SCAN": 26.0, "HISS": 25.0, "r²SCAN": 25.0}}], "electron_capture": {"reaction": "Si_C–O_i(+2) + e⁻ → Si_C–O_i(+1)", "centre": "attractive", "energy_released_eV": {"HSE06": 1.41, "DD-r²SCAN": 1.75, "HISS": 1.68, "r²SCAN": 1.37}, "barrier_on_the_curves_eV": {"HSE06": "not found, as the level stops moving", "DD-r²SCAN": "not found, as the level stops moving", "HISS": "not found, as the level stops moving", "r²SCAN": "not found, as the level stops moving"}, "Marcus's_barrier_eV": {"HSE06": 0.03, "DD-r²SCAN": 0.09, "HISS": 0.04, "r²SCAN": 0.03}, "emitted_light_eV": {"HSE06": 0.59, "DD-r²SCAN": 0.81, "HISS": 0.73, "r²SCAN": 0.53}, "absorbed_light_that_frees_the_carrier_eV": {"HSE06": 2.71, "DD-r²SCAN": 3.05, "HISS": 3.17, "r²SCAN": 2.56}, "no_cross_section": "The curves give none."}, "hole_capture": {"reaction": "Si_C–O_i(+1) + h⁺ → Si_C–O_i(+2)", "centre": "repulsive", "energy_released_eV": {"HSE06": 1.73, "DD-r²SCAN": 1.76, "HISS": 2.0, "r²SCAN": 1.23}, "barrier_on_the_curves_eV": {"r²SCAN": 0.0}, "Marcus's_barrier_eV": {"HSE06": 0.11, "DD-r²SCAN": 0.09, "HISS": 0.12, "r²SCAN": 0.01}, "emitted_light_eV": {"HSE06": 0.43, "DD-r²SCAN": 0.46, "HISS": 0.51}, "its_width_at_0_K_eV": {"DD-r²SCAN": 0.36, "HISS": 0.39}, "absorbed_light_that_frees_the_carrier_eV": {"HSE06": 2.55, "DD-r²SCAN": 2.69, "HISS": 2.95, "r²SCAN": 2.08}, "doubts_on_the_cross_section": "With the coupling at Si_C–O_i(+1) instead, HSE06 gives 3.9e-19 cm².", "direct_multiphonon_cross_section_at_300_K_cm²": {"HSE06": 7.8e-18, "DD-r²SCAN": 5.6e-18, "HISS": 4.2e-18, "r²SCAN": 1.2e-16}, "its_range_among_the_hybrids_in_decades": 0.3, "in_HSE06": {"coupling_eV_per_u½Å": 0.025, "coupling_taken_at": "Si_C–O_i(+2)", "Sommerfeld_factor_at_300_K": 0.0028, "coefficient_at_300_K_cm³_per_s": 7.2e-11, "cross_section_cm²": {"150 K": 9.1e-19, "450 K": 2.5e-17}, "its_activation_energy_near_300_K_eV": 0.08}}, "agreement_between_methods": {"the_level_lies": {"in the gap's upper half": "HSE06, DD-r²SCAN and HISS", "in the gap's lower half": "r²SCAN"}, "the_electron's_capture_is": {"inverted": "HSE06, DD-r²SCAN, HISS and r²SCAN"}, "the_hole's_capture_is": {"inverted": "HSE06, DD-r²SCAN, HISS and r²SCAN"}, "range_of_λ_among_the_hybrids_as_percent_of_its_mean": 14}, "atoms_in_HSE06": {"orbital_that_takes_the_carrier": "By Löwdin's projections at x = 0.4 and one k-point, which can make like atoms differ, it has 41% on Si1 (mostly p), 11% on Si6 (mostly p) and 10% on C1 (mostly p), and 6% on the half of the atoms that is furthest from the defect.", "bonds_and_near_distances_that_change_most_Å_from_+2_to_+1": ["C1–Si1 2.033 → 2.903", "Si6–C1 2.200 → 1.890", "Si2–O1 1.726 → 1.885", "O1–Si1 1.706 → 1.629", "Si3–O1 1.727 → 1.656", "Si5–Si1 2.189 → 2.120"], "columns": "atom | place at x = 0, in Å from the defect's middle | move to x = 1, in Å | moments at x = 0 and 1, in μB", "nearest_atoms": ["Si1 | 0.78 -0.02 -0.35 | -0.39 -0.39 0.02 | 0.00 0.31", "O1 | -0.78 0.02 0.35 | -0.17 -0.12 0.20 | 0.00 0.09", "Si2 | -0.39 1.64 0.82 | 0.25 -0.04 -0.12 | 0.00 0.14", "Si3 | -1.84 -1.30 0.67 | -0.13 -0.09 0.07 | 0.00 0.02", "C1 | 1.30 1.92 -0.09 | 0.16 0.34 0.02 | 0.00 0.12", "Si4 | 1.77 -1.53 0.75 | 0.03 -0.02 -0.02 | 0.00 0.03", "Si5 | 0.00 -0.42 -2.35 | -0.08 0.00 -0.04 | 0.00 0.03", "C2 | 3.13 -0.48 -0.09 | -0.02 0.03 0.02 | 0.00 0.01", "Si6 | 1.41 4.01 0.59 | 0.05 0.04 -0.03 | 0.00 0.04"]}, "curves_in_HSE06": {"columns": "x | Q in u½Å | the cell's energy in eV above its own minimum, of Si_C–O_i(+2) | of Si_C–O_i(+1). Brackets mark a point that the curve leaves out, as one charge's electrons are changing their state there or before it, and a dash one that wasn't obtained.", "points": ["-0.60 | -2.51 | 2.670 | (3.481)", "-0.48 | -2.02 | 1.458 | 2.265", "-0.35 | -1.47 | 0.635 | 1.432", "-0.25 | -1.06 | 0.287 | 1.074", "0.00 | 0.00 | 0.000 | 0.726", "0.20 | 0.84 | 0.099 | 0.652", "0.40 | 1.67 | 0.317 | 0.488", "0.60 | 2.51 | 0.585 | 0.260", "0.80 | 3.34 | 0.882 | 0.074", "1.00 | 4.18 | 1.215 | 0.000", "1.28 | 5.37 | 1.807 | 0.181", "1.51 | 6.30 | 2.448 | 0.627", "1.74 | 7.25 | 3.358 | 1.427", "1.96 | 8.20 | 4.606 | 2.628"]}, "host_crystal": {"primitive_cell_Å": ["3.0779 0.0000 0.0000", "-1.5390 2.6655 0.0000", "0.0000 0.0000 10.0772"], "supercell_matrix": [[0, 4, 0], [2, -1, -1], [-5, -2, 0]], "nearest_image_Å": 12.3, "means_over_directions_in_r²SCAN": {"optical_permittivity": 6.64, "static_permittivity": 10.0, "mean_longitudinal_optical_phonon_meV": 121}, "masses_of_one_band_and_valley_in_HSE06": {"electron": {"density_of_states": 0.35, "harmonic_mean": 0.34}, "hole": {"density_of_states": 1.6, "harmonic_mean": 0.68}}}, "notes_on_the_results": {"notes_with_values_in_HSE06_unless_they_name_another_method": ["This Si_C–O_i(+1) lies 0.08 eV above the lowest that was found at that charge, which lies on the quasi-cubic site of C. The level between the two charges' lowest states, which needs a change of site, is at 1.65 eV from the valence band's edge.", "Si_C–O_i(+1) is never the lowest charge (a negative U), by at least 0.28 eV: +2 and 0 are equal at 1.37 eV from the valence band's edge, though their lowest states and its own aren't all on one kind of site.", "In HSE06, DD-r²SCAN, HISS and r²SCAN the level stops moving along the line before it reaches the conduction band. An excited state, which an extended curve may follow, or other motions could still take it there, so this doesn't show that electrons are captured slowly.", "In HISS the carrier changes its orbital on the defect between the minima. The curves keep to one orbital, so barriers beyond that change are less sure."]}, "run_times": ["HSE06 relaxation and search for lower electronic states in our DFT code, 4 runs (161 atoms): 27 to 40 s each on one H100.", "HSE06 in our DFT code: both charges' relaxations, the points of both curves, and the searches for lower electronic states (161 atoms): 270 s on one H100.", "HSE06 relaxation of the perfect supercell, and band edges in the primitive cell, in our DFT code (160 atoms): 17 s on one H200.", "HSE06 electron–phonon couplings with the band edges in our DFT code (161 atoms): 149 s on one H100.", "DD-r²SCAN in our DFT code: both charges' relaxations, the points of both curves, and the searches for lower electronic states (161 atoms): 319 s on one H100.", "DD-r²SCAN relaxation of the perfect supercell, and band edges in the primitive cell, in our DFT code (160 atoms): 22 s on one H200.", "HISS in our DFT code: both charges' relaxations, the points of both curves, and the searches for lower electronic states (161 atoms): 400 s on one H100.", "HISS relaxation of the perfect supercell, and band edges in the primitive cell, in our DFT code (160 atoms): 24 s on one H200.", "r²SCAN in our DFT code: both charges' relaxations, the points of both curves, and the searches for lower electronic states (161 atoms): 1,607 s on 32 vCPUs (Intel Xeon 6975P-C).", "r²SCAN relaxation of the perfect supercell, and band edges in the primitive cell, in our DFT code (160 atoms): 27 s on 32 vCPUs (AMD EPYC)."]}